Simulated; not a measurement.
{"material": "amorphous Ti₀.₆Y₀.₄O₁.₈ on monolayer WS₂", "family": "amorphous insulators on monolayer channels", "design": {"channel": "WS2", "host": "Ti", "guest": "Y", "share": 0.4, "nitrogen": 0}, "what": "one periodic stack of amorphous Ti₀.₆Y₀.₄O₁.₈ and monolayer WS₂, with two interfaces", "formula": "Ti24W12Y16H8O76S24", "method": "A stack is periodic, with one perfect trigonal prismatic sheet of 12 formula units between the two faces of a film of the insulator. The film was melted and quenched alone by the learned potential PET-MAD, with every mass set to 25 u, and four hydrogens on each face, which extra anions balance (two H₂O in an oxide). Restraints kept it within 21 Å, the anions apart, and each hydrogen on an anion near its face. That potential, with D3's dispersion, laid the sheet on the film and set the stack's height. Then r²SCAN+rVV10 relaxed its atoms for up to about eight steps at Γ, and r²SCAN at one other k-point lined up the sheet and the film's middle by the potentials at their atoms. The insulator's edges are medians over 6 cells of the glass alone, which PET-MAD quenched and r²SCAN relaxed. They are from PBE0 with 1/ε∞ of exact exchange, in one snapshot of PET-MAD's zero-point and 300 K vibrations. The sheet is cut from the 2H crystal, as r²SCAN+rVV10 relaxes that. Its edges are the free sheet's in HSE06, each moved as spin–orbit coupling moves r²SCAN's. The code is our DFT code, but for the crystal, the spin–orbit shifts and the glass's ε∞, which are VASP's.", "check_against_measurements": {"summary": "This method failed its check, against 20 barriers for holes by photoemission on MoS₂ and WS₂ of one or more layers. A change of insulator was 1.31 eV off (root mean square), where 0.5 was allowed and predicting no change gives 1.28. The values were 1.0 eV off, and the worst, one each of TiO₂ and ZnO, 2.5 eV. Three changes of channel on silica were 0.95 eV off, against 0.57. Six conduction edges by internal photoemission were from 0.4 eV too low to 1.4 eV too high. These figures are from before hydrogen was tethered to the anions in the melt. The channel's gap, which the barrier for electrons subtracts, is unchecked, as are the density, the permittivity and the bonds.", "properties": {}}, "caveats": ["The barriers rest on the dipoles of the film's faces, which the potential and the assumed amount of hydrogen set, and the standard errors leave that out. The potential feels no long-range field, and nothing keeps a film unpolarised. So a stack's barriers are for the film's middle, between faces whose own can differ by 2 eV. An insulator that is grown on a sheet may meet it quite differently, and its screening of the sheet's gap isn't included.", "A stack has a gap if r²SCAN gives it over 0.3 eV at its one k-point. The others are averaged in, and the mean is unsound if they are the majority.", "By our own rule, a cell is partly crystallised if its cations' strongest Bragg peak is over half a perfect crystal's. Glassy ones have 0.15 to 0.4 of it, and some lie between.", "The hybrid's gaps of these glasses can miss those of real films by about 2 eV either way. Silica's is 9.9 eV against a measured 8.9 (Afanas'ev and Stesmans, 2000).", "The quick quench leaves defects in some films, such as molecules of water, or silicon with under four anions."], "this_stack": {"electron_barrier_ev": 1.179, "hole_barrier_ev": 1.818, "r2scan_gap_at_one_k_point_ev": 2.504}, "mean_of_all_stacks": {"electron_barrier_ev": 1.082, "hole_barrier_ev": 1.915, "percent_with_a_gap": 100.0}, "partly_crystallised": false, "strongest_bragg_peak_of_the_cations": 0.246, "closest_pair_across_without_hydrogen": {"atoms": "S–O", "angstrom": 2.93}, "hydrogens_on_no_anion": 0, "oxygens_with_two_or_more_hydrogens": 0, "quench_ps": 14.1, "structure_from_learned_potential": {"lattice_angstrom": [[10.97, 0.0, 0.0], [-5.485, 9.5, 0.0], [0.0, 0.0, 26.786]], "sites_fractional": [["W", 0.1452, 0.6497, 0.0472], ["S", 0.8126, 0.3159, 0.9887], ["S", 0.8122, 0.3168, 0.1053], ["W", 0.3123, 0.9833, 0.0471], ["S", 0.9792, 0.6496, 0.9884], ["S", 0.9784, 0.6504, 0.1052], ["W", 0.1451, 0.1488, 0.0475], ["S", 0.8125, 0.817, 0.9886], ["S", 0.8119, 0.8161, 0.1038], ["W", 0.3122, 0.4839, 0.0475], ["S", 0.978, 0.1489, 0.9897], ["S", 0.9784, 0.1495, 0.1055], ["W", 0.4785, 0.8164, 0.0471], ["S", 0.1455, 0.4827, 0.9893], ["S", 0.1452, 0.4832, 0.1056], ["W", 0.4804, 0.3162, 0.0473], ["S", 0.1459, 0.9842, 0.9887], ["S", 0.1447, 0.9825, 0.1054], ["W", 0.6446, 0.6484, 0.0466], ["S", 0.3133, 0.3166, 0.9902], ["S", 0.3124, 0.3167, 0.1055], ["W", 0.8112, 0.9832, 0.0471], ["S", 0.4777, 0.6491, 0.9888], ["S", 0.4793, 0.65, 0.1053], ["W", 0.6449, 0.1497, 0.0471], ["S", 0.3118, 0.8163, 0.9888], ["S", 0.3118, 0.8166, 0.1055], ["W", 0.8122, 0.4831, 0.0468], ["S", 0.4788, 0.1497, 0.9887], ["S", 0.4788, 0.1497, 0.1057], ["W", 0.9798, 0.8163, 0.0466], ["S", 0.6454, 0.4824, 0.9885], ["S", 0.6463, 0.484, 0.1053], ["W", 0.9787, 0.3165, 0.0473], ["S", 0.6454, 0.9832, 0.9888], ["S", 0.6454, 0.9833, 0.1055], ["Y", 0.8423, 0.8651, 0.4804], ["Y", 0.1324, 0.9775, 0.3527], ["O", 0.9671, 0.0189, 0.309], ["O", 0.0661, 0.1302, 0.511], ["O", 0.6693, 0.3633, 0.7503], ["Ti", 0.6289, 0.8426, 0.7053], ["O", 0.3235, 0.9167, 0.4618], ["O", 0.4045, 0.5801, 0.3655], ["Ti", 0.131, 0.1595, 0.4462], ["Ti", 0.4957, 0.9651, 0.3404], ["Y", 0.5065, 0.8446, 0.4634], ["O", 0.8281, 0.7926, 0.5578], ["Ti", 0.7406, 0.2483, 0.3994], ["Y", 0.8194, 0.4718, 0.5173], ["O", 0.4615, 0.4141, 0.4547], ["O", 0.4282, 0.1913, 0.7792], ["O", 0.2227, 0.5541, 0.5925], ["O", 0.5457, 0.2705, 0.3882], ["O", 0.8891, 0.2177, 0.3955], ["Ti", 0.8486, 0.1394, 0.7713], ["O", 0.0815, 0.3986, 0.513], ["O", 0.0256, 0.5391, 0.7598], ["Ti", 0.425, 0.1084, 0.4373], ["Y", 0.9835, 0.9249, 0.7762], ["O", 0.8199, 0.1482, 0.576], ["O", 0.8138, 0.9677, 0.7296], ["O", 0.0846, 0.2616, 0.6164], ["O", 0.8129, 0.2965, 0.474], ["O", 0.1148, 0.7139, 0.6548], ["O", 0.5972, 0.7199, 0.4933], ["Ti", 0.1316, 0.2886, 0.5511], ["O", 0.3141, 0.0366, 0.5932], ["O", 0.4462, 0.8862, 0.279], ["O", 0.689, 0.8319, 0.6415], ["Ti", 0.1013, 0.4265, 0.7541], ["O", 0.8117, 0.6488, 0.6377], ["Y", 0.3939, 0.378, 0.3777], ["O", 0.5542, 0.8645, 0.3797], ["O", 0.5779, 0.2532, 0.8679], ["O", 0.8549, 0.4371, 0.3888], ["O", 0.9911, 0.5676, 0.5715], ["O", 0.3283, 0.2398, 0.6471], ["Ti", 0.2816, 0.2166, 0.7669], ["O", 0.5131, 0.4692, 0.8149], ["O", 0.5746, 0.6711, 0.7347], ["O", 0.4218, 0.1553, 0.5037], ["O", 0.6816, 0.1144, 0.7782], ["Ti", 0.7401, 0.2486, 0.6241], ["O", 0.6175, 0.5448, 0.3479], ["Ti", 0.6949, 0.6826, 0.6038], ["O", 0.0359, 0.5955, 0.4746], ["O", 0.8347, 0.6697, 0.7465], ["O", 0.6023, 0.2837, 0.6514], ["Ti", 0.5974, 0.3582, 0.8118], ["O", 0.2138, 0.7924, 0.543], ["Y", 0.9035, 0.0782, 0.6498], ["O", 0.7682, 0.6047, 0.4632], ["O", 0.6359, 0.5017, 0.549], ["O", 0.5289, 0.9779, 0.535], ["O", 0.9354, 0.7708, 0.8396], ["Y", 0.3028, 0.4296, 0.6447], ["Ti", 0.0713, 0.5418, 0.6344], ["O", 0.6883, 0.816, 0.2987], ["O", 0.7418, 0.7877, 0.3985], ["O", 0.9817, 0.2498, 0.72], ["Y", 0.5473, 0.1248, 0.7194], ["O", 0.0456, 0.8648, 0.5025], ["O", 0.799, 0.4901, 0.8351], ["Y", 0.0402, 0.4167, 0.4334], ["O", 0.7079, 0.1062, 0.6674], ["Y", 0.8097, 0.0081, 0.3649], ["O", 0.0562, 0.7913, 0.4048], ["Ti", 0.4209, 0.5315, 0.7715], ["O", 0.9113, 0.8571, 0.2131], ["O", 0.1659, 0.1149, 0.8209], ["O", 0.3216, 0.9859, 0.6958], ["O", 0.1533, 0.0915, 0.7238], ["O", 0.3904, 0.4015, 0.7232], ["O", 0.9885, 0.0184, 0.4127], ["O", 0.1338, 0.2926, 0.8998], ["O", 0.4845, 0.8704, 0.7161], ["O", 0.0455, 0.9687, 0.6367], ["O", 0.2652, 0.1294, 0.4178], ["O", 0.1059, 0.8046, 0.7722], ["Ti", 0.1773, 0.5998, 0.5307], ["O", 0.2728, 0.2007, 0.3211], ["Ti", 0.7244, 0.1302, 0.519], ["Ti", 0.586, 0.6932, 0.3535], ["O", 0.6688, 0.1271, 0.3403], ["Y", 0.4736, 0.2897, 0.5818], ["O", 0.9105, 0.0555, 0.8203], ["O", 0.3159, 0.3625, 0.559], ["O", 0.2206, 0.3504, 0.791], ["O", 0.3585, 0.9933, 0.3642], ["O", 0.1765, 0.5111, 0.6876], ["O", 0.5316, 0.5308, 0.6332], ["O", 0.3035, 0.6525, 0.4827], ["O", 0.749, 0.0054, 0.4809], ["Y", 0.023, 0.7936, 0.5891], ["Ti", 0.081, 0.2232, 0.8381], ["Ti", 0.8657, 0.8509, 0.278], ["O", 0.9409, 0.7669, 0.3143], ["O", 0.6748, 0.268, 0.5585], ["Y", 0.2428, 0.7584, 0.7249], ["Y", 0.8298, 0.6244, 0.381], ["O", 0.1771, 0.3243, 0.4187], ["O", 0.9796, 0.3082, 0.8106], ["Ti", 0.9405, 0.6387, 0.7878], ["Ti", 0.2301, 0.0572, 0.6597], ["Ti", 0.1241, 0.79, 0.4655], ["O", 0.8944, 0.3961, 0.6489], ["Y", 0.6584, 0.507, 0.6974], ["O", 0.2973, 0.5997, 0.7725], ["O", 0.5845, 0.0923, 0.4379], ["Ti", 0.5896, 0.5528, 0.4891], ["Ti", 0.363, 0.9775, 0.5373], ["H", 0.2333, 0.2161, 0.2914], ["H", 0.5038, 0.8579, 0.2608], ["H", 0.8729, 0.8571, 0.1807], ["H", 0.5234, 0.2255, 0.3558], ["H", 0.5375, 0.153, 0.865], ["H", 0.2094, 0.2929, 0.9185], ["H", 0.8506, 0.7272, 0.8593], ["H", 0.8216, 0.4412, 0.8601]]}, "structure_after_r2scan": {"lattice_angstrom": [[10.97, 0.0, 0.0], [-5.485, 9.5, 0.0], [0.0, 0.0, 26.786]], "sites_fractional": [["W", 0.1197, 0.5941, 0.0497], ["S", 0.7866, 0.2603, 0.9905], ["S", 0.7863, 0.2605, 0.1077], ["W", 0.2865, 0.9274, 0.0493], ["S", 0.9536, 0.5937, 0.9905], ["S", 0.9526, 0.5939, 0.1078], ["W", 0.1188, 0.0929, 0.0495], ["S", 0.7861, 0.7602, 0.9905], ["S", 0.7856, 0.7591, 0.1068], ["W", 0.286, 0.4275, 0.0495], ["S", 0.9523, 0.0931, 0.9909], ["S", 0.9527, 0.0937, 0.1081], ["W", 0.4531, 0.7604, 0.0493], ["S", 0.1196, 0.4285, 0.9912], ["S", 0.1194, 0.427, 0.1082], ["W", 0.4542, 0.2601, 0.0494], ["S", 0.1201, 0.9275, 0.9905], ["S", 0.1195, 0.9267, 0.1079], ["W", 0.6187, 0.5924, 0.0489], ["S", 0.2874, 0.2602, 0.9918], ["S", 0.2864, 0.2601, 0.1079], ["W", 0.7863, 0.9274, 0.0493], ["S", 0.4522, 0.5933, 0.9906], ["S", 0.4532, 0.5938, 0.1079], ["W", 0.6196, 0.0936, 0.0492], ["S", 0.2862, 0.7604, 0.9908], ["S", 0.2869, 0.761, 0.108], ["W", 0.7864, 0.4272, 0.0491], ["S", 0.4532, 0.0936, 0.9906], ["S", 0.4534, 0.0935, 0.108], ["W", 0.9537, 0.7605, 0.0489], ["S", 0.6197, 0.4265, 0.9904], ["S", 0.6201, 0.4271, 0.1078], ["W", 0.9532, 0.2604, 0.0493], ["S", 0.6196, 0.927, 0.9906], ["S", 0.6197, 0.9271, 0.1079], ["Y", 0.8517, 0.8846, 0.4803], ["Y", 0.1372, 0.9983, 0.3522], ["O", 0.9737, 0.0436, 0.3099], ["O", 0.0705, 0.1453, 0.5104], ["O", 0.6791, 0.3807, 0.7498], ["Ti", 0.6362, 0.8553, 0.7046], ["O", 0.3316, 0.933, 0.4611], ["O", 0.4126, 0.5985, 0.3662], ["Ti", 0.1385, 0.1784, 0.446], ["Ti", 0.503, 0.9831, 0.3409], ["Y", 0.5139, 0.861, 0.4635], ["O", 0.8365, 0.8082, 0.5572], ["Ti", 0.7483, 0.269, 0.3998], ["Y", 0.8282, 0.4907, 0.5167], ["O", 0.4723, 0.4327, 0.4537], ["O", 0.4364, 0.2071, 0.7764], ["O", 0.2309, 0.5717, 0.5923], ["O", 0.5533, 0.2885, 0.387], ["O", 0.8977, 0.2393, 0.3945], ["Ti", 0.8575, 0.1555, 0.7703], ["O", 0.0886, 0.4166, 0.5125], ["O", 0.0329, 0.554, 0.7596], ["Ti", 0.4305, 0.124, 0.4359], ["Y", 0.99, 0.9376, 0.7729], ["O", 0.8277, 0.1645, 0.5742], ["O", 0.8205, 0.9824, 0.7277], ["O", 0.0912, 0.2785, 0.6158], ["O", 0.8215, 0.3155, 0.4732], ["O", 0.1183, 0.7277, 0.6549], ["O", 0.6063, 0.7386, 0.4932], ["Ti", 0.1368, 0.3043, 0.5503], ["O", 0.3249, 0.0538, 0.5932], ["O", 0.4549, 0.9048, 0.2792], ["O", 0.6944, 0.8448, 0.6406], ["Ti", 0.1094, 0.4418, 0.7549], ["O", 0.8175, 0.6621, 0.6367], ["Y", 0.4015, 0.3956, 0.3773], ["O", 0.5604, 0.8821, 0.3802], ["O", 0.5851, 0.2597, 0.8656], ["O", 0.8621, 0.458, 0.3892], ["O", 0.9992, 0.5844, 0.5708], ["O", 0.3359, 0.2561, 0.6462], ["Ti", 0.2885, 0.2305, 0.7657], ["O", 0.5208, 0.4806, 0.8142], ["O", 0.581, 0.6833, 0.734], ["O", 0.4239, 0.1692, 0.5028], ["O", 0.6898, 0.131, 0.7773], ["Ti", 0.746, 0.2652, 0.6229], ["O", 0.6253, 0.5633, 0.3472], ["Ti", 0.7013, 0.6967, 0.6028], ["O", 0.0442, 0.6135, 0.4742], ["O", 0.8436, 0.6875, 0.7442], ["O", 0.61, 0.3013, 0.6509], ["Ti", 0.6049, 0.3694, 0.811], ["O", 0.221, 0.8094, 0.5426], ["Y", 0.911, 0.0958, 0.6494], ["O", 0.7798, 0.6256, 0.4625], ["O", 0.644, 0.519, 0.5479], ["O", 0.5372, 0.9959, 0.5341], ["O", 0.9437, 0.7884, 0.8377], ["Y", 0.3089, 0.4451, 0.644], ["Ti", 0.0785, 0.5566, 0.6342], ["O", 0.6961, 0.8385, 0.2996], ["O", 0.749, 0.8053, 0.3988], ["O", 0.9901, 0.2641, 0.7193], ["Y", 0.5549, 0.1388, 0.7179], ["O", 0.0551, 0.8834, 0.5017], ["O", 0.8058, 0.5075, 0.8336], ["Y", 0.0481, 0.4357, 0.4326], ["O", 0.7149, 0.1225, 0.6654], ["Y", 0.8137, 0.0273, 0.3664], ["O", 0.0651, 0.8113, 0.4036], ["Ti", 0.4277, 0.544, 0.7716], ["O", 0.9124, 0.8968, 0.2114], ["O", 0.1718, 0.1245, 0.8189], ["O", 0.3287, 0.0005, 0.6953], ["O", 0.1597, 0.1077, 0.722], ["O", 0.3963, 0.4171, 0.7224], ["O", 0.9958, 0.0366, 0.4124], ["O", 0.123, 0.2744, 0.9023], ["O", 0.4921, 0.8843, 0.7147], ["O", 0.053, 0.9848, 0.6359], ["O", 0.2735, 0.1506, 0.4172], ["O", 0.1127, 0.819, 0.7709], ["Ti", 0.1849, 0.6174, 0.5306], ["O", 0.2833, 0.2185, 0.3202], ["Ti", 0.7321, 0.1482, 0.5178], ["Ti", 0.5937, 0.7113, 0.3538], ["O", 0.6763, 0.1433, 0.3409], ["Y", 0.4806, 0.3072, 0.5811], ["O", 0.9167, 0.0665, 0.818], ["O", 0.3208, 0.377, 0.558], ["O", 0.2293, 0.3632, 0.7919], ["O", 0.3657, 0.0112, 0.3652], ["O", 0.1832, 0.5276, 0.687], ["O", 0.5374, 0.5432, 0.6317], ["O", 0.3112, 0.6701, 0.4824], ["O", 0.7565, 0.0241, 0.4781], ["Y", 0.0293, 0.8086, 0.5891], ["Ti", 0.0862, 0.2294, 0.8373], ["Ti", 0.8731, 0.8793, 0.2777], ["O", 0.9469, 0.7919, 0.3133], ["O", 0.6815, 0.285, 0.5572], ["Y", 0.2496, 0.7715, 0.7241], ["Y", 0.8388, 0.6462, 0.3798], ["O", 0.1845, 0.3427, 0.4182], ["O", 0.9883, 0.3211, 0.8099], ["Ti", 0.947, 0.654, 0.7863], ["Ti", 0.238, 0.0728, 0.6589], ["Ti", 0.1318, 0.8074, 0.4646], ["O", 0.9026, 0.4082, 0.6481], ["Y", 0.6637, 0.5226, 0.6968], ["O", 0.302, 0.6108, 0.772], ["O", 0.5928, 0.1134, 0.4385], ["Ti", 0.6011, 0.5725, 0.4879], ["Ti", 0.3705, 0.9947, 0.5368], ["H", 0.2514, 0.2361, 0.289], ["H", 0.5152, 0.8785, 0.2617], ["H", 0.8712, 0.8357, 0.183], ["H", 0.535, 0.2493, 0.3537], ["H", 0.5948, 0.1775, 0.8622], ["H", 0.1962, 0.2642, 0.9187], ["H", 0.8584, 0.7465, 0.8571], ["H", 0.8261, 0.4882, 0.8667]]}, "definitions": "The barrier for holes is the channel's valence edge less the insulator's, and that for electrons is the insulator's conduction edge less the channel's. By our own rule, the glass's valence edge passes over one filled level for every 20 anions, which in oxides usually puts it 0.2 to 0.7 eV under the highest, and with nitrogen can put it further. Its conduction edge passes over up to as many empty levels that are spread over fewer than ten atoms.", "run_times": ["r²SCAN and HSE06 on the channel in our DFT code, 2 runs (3 to 12 atoms): 22 to 28 s each on 16 vCPUs (AMD EPYC, Intel Xeon).", "melt, quench and vibrations of the glass with PET-MAD, 6 runs (98 atoms): 1,936 to 2,183 s each on 4 vCPUs (AMD EPYC).", "r²SCAN relaxation of the glass in our DFT code, 6 runs (98 atoms): 217 to 572 s each on 16 vCPUs (AMD EPYC, Intel Xeon).", "levels of the glass in our DFT code, once with HSE06 and twice with dielectric-dependent PBE0, 6 runs (98 atoms): 278 to 451 s each on 16 vCPUs (AMD EPYC).", "melt and quench of the film with PET-MAD, 16 runs (124 atoms): 1,839 to 3,782 s each on 4 vCPUs (AMD EPYC).", "relaxation of the sheet on the film with PET-MAD and D3, 16 runs (160 atoms): 332 to 733 s each on 4 vCPUs (AMD EPYC, Intel Xeon).", "r²SCAN+rVV10 relaxation of the stack in our DFT code, 16 runs (160 atoms): 65 to 120 s each on 16 vCPUs (AMD EPYC, Intel Xeon)."]}